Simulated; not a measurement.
{"formula": "Nb5Pd4As4", "space_group": "I4/m", "property": "electric field gradients and quadrupole couplings", "method": {"name": "r²SCAN", "program": "dft", "known_error": "In our tests on 74 crystals, 83 quadrupole couplings of various elements lay typically 10% from the measured ones, and within 25% four times in five, though small ones can be far off."}, "notes": ["The gradients are for atoms at rest. Vzz is the tensor's principal value of largest size. A coupling is the size of eQVzz/h, for the isotope's tabulated quadrupole moment Q (Stone, IAEA, INDC(NDS)-0833, 2021). A site's number counts its element's sites in the structure's order."], "caution": "Some of these results are doubtful; see the notes after them.", "values": {"sites": {"Nb1": {"Vzz_1e21_V_per_m2": -3.46, "asymmetry": 0.0, "isotope": "93Nb", "quadrupole_coupling_size_MHz": 26.8, "highest_NQR_line_MHz": 4.47}, "Nb2": {"Vzz_1e21_V_per_m2": -2.62, "asymmetry": 0.28, "isotope": "93Nb", "quadrupole_coupling_size_MHz": 20.3, "highest_NQR_line_MHz": 3.36}, "Pd": {"Vzz_1e21_V_per_m2": null}, "As": {"Vzz_1e21_V_per_m2": 3.01, "asymmetry": 0.35, "Vzz_axis": "at right angles to c", "isotope": "75As", "quadrupole_coupling_size_MHz": 22.6, "highest_NQR_line_MHz": 11.5}}}, "structure": {"cell": {"a": 10.549, "c": 3.78}, "sites": [["Nb", "2a", 0, 0, 0], ["Nb", "8h", 0.3119, 0.3819, 0], ["Pd", "8h", 0.1112, 0.5963, 0], ["As", "8h", 0.0659, 0.2444, 0]], "relaxed_in": "r²SCAN", "starting_structure": "a measured one from the Crystallography Open Database"}, "ground_state": {"method": "r²SCAN", "program": "dft", "energy_above_hull_meV_per_atom": 77, "magnetic_order": "none"}, "notes_on_the_results": {"notes": ["In 10²¹ V/m², Vzz comes out as −2.58 (asymmetry 0.01) at Pd. That isn't given as a value, since it's what is left of large parts that cancel, on which our codes have disagreed.", "By Löwdin's projections, As's p orbital along the axis of Vzz holds 1.21 electrons, and the two across it 1.24 each on average. These counts move charge from anions to cations, so they compare only between sites with like neighbours, and to about 0.03 electron. In our tests an imbalance of under 0.2 electron followed the gradient poorly.", "At Nb1 and Nb2, a coarser mesh of k-points may change the gradient by up to a quarter, or by 0.04 × 10²¹ V/m² where it is small."]}, "run_times": {"this_property": ["r²SCAN single point with electric field gradients, 2 runs (13 atoms): 15 s (1,029 k-points) and 15 s (648 k-points) on 16 vCPUs (AMD EPYC).", "r²SCAN single point (13 atoms, 648 k-points): 20 s on 16 vCPUs (AMD EPYC).", "Together these used 13 vCPU-minutes."]}}